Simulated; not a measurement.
{"formula": "Y2Rh4Ga3Ge", "space_group": "P-4m2", "property": "orbital make-up of the electronic states", "method": {"name": "r²SCAN, with Löwdin's projections of the states", "program": "our DFT code", "known_error": "In our tests on 61 crystals, our DFT code and VASP agreed within 0.05 eV on a centre and 1 point on a share nine times in ten, but another choice of orbitals often changes a share by 10 to 60% of itself, and typically moves a centre by 0.1 eV, or by 0.3 for an early metal's d and 0.7 for a metal's p."}, "notes": ["Our DFT code projects the states on free atoms' orbitals, made orthogonal by Löwdin's method, and our own script averages over energy, so counts and shares are approximate.", "A shell's centre is the mean energy of the middle 80% of its filled states, over all its element's atoms, and its marks are the means around their 10% and 90% points. Its count includes its share of the bonds, so a formally empty shell has one too.", "Energies are from the Fermi level, and states are counted down to −12 eV, or −17 for Y 4d, Ga 4s, Ga 4p, Ge 4s and Ge 4p. A shell may have gaps between its marks, so its centre is a mean and needn't be a level. Weight in a distant band can pull a mark far out, and the centre too.", "Densities of states are of both spins, and are converged to about 5%, except beside narrow peaks and in dips. Those at the Fermi level are averaged over about 0.1 eV, so beside a steep edge they take in its tail.", "The rest of the states lies in shells that aren't named, such as most elements' outer s, or in no orbital, as between the atoms. Most metals' empty p shells aren't projected on, so their neighbours' counts and shares take in part of that weight.", "The d shell of Y is wide enough to take in part of the neighbours' states, so its weight in the filled states and at the Fermi level can be too high."], "values": {"filled_shells": {"Y 4d": {"electrons_per_atom": 1.8, "centre_eV": -2.67, "lower_mark_eV": -6.9, "upper_mark_eV": -0.3}, "Rh 4d": {"electrons_per_atom": 8.4, "centre_eV": -2.64, "lower_mark_eV": -4.5, "upper_mark_eV": -1.3}, "Ga 4s": {"electrons_per_atom": 1.1, "centre_eV": -7.06, "lower_mark_eV": -8.3, "upper_mark_eV": -3.3}, "Ga 4p": {"electrons_per_atom": 2.1, "centre_eV": -3.1, "lower_mark_eV": -5.7, "upper_mark_eV": -0.6}, "Ge 4s": {"electrons_per_atom": 1.3, "centre_eV": -9.32, "lower_mark_eV": -10.6, "upper_mark_eV": -4.5}, "Ge 4p": {"electrons_per_atom": 2.7, "centre_eV": -3.66, "lower_mark_eV": -6.5, "upper_mark_eV": -0.6}}, "states_at_the_fermi_level_per_eV_per_atom": 0.51, "mean_states_per_eV_per_atom_in_ranges_from_the_fermi_level": {"−1.5 to 0 eV": 0.53, "−0.3 to 0 eV": 0.55, "0 to 0.3 eV": 0.44, "0 to 1.5 eV": 0.51}, "shares_at_the_fermi_level_percent": {"Rh 4d": 32, "Y 4d": 26, "Ga 4p": 22, "Ge 4p": 11, "Ga 4s": 2, "Ge 4s": 1, "the rest": 5}, "states_at_the_fermi_level_per_eV_per_atom_of_its_element": {"Y 4d": 0.68, "Rh 4d": 0.42, "Ga 4s": 0.037, "Ga 4p": 0.38, "Ge 4s": 0.032, "Ge 4p": 0.58}}, "structure": {"cell": {"a": 4.283, "c": 9.662}, "sites": [["Y", "2g", 0, 0.5, 0.2397], ["Rh", "1a", 0, 0, 0], ["Rh", "1b", 0.5, 0.5, 0], ["Rh", "2g", 0, 0.5, 0.6239], ["Ga", "1c", 0.5, 0.5, 0.5], ["Ga", "2g", 0, 0.5, 0.8738], ["Ge", "1d", 0, 0, 0.5]], "relaxed_in": "r²SCAN", "starting_structure": "a calculated one from the Alexandria database"}, "ground_state": {"method": "r²SCAN", "program": "our DFT code", "energy_above_hull_meV_per_atom": 45, "magnetic_order": "none"}, "notes_on_the_results": {"notes": ["Within 1.5 eV of the Fermi level the density of states, per eV and atom and averaged over about 0.1 eV, is highest (1.06) at the lower end of that range. Within 1.5 eV of the Fermi level it is lowest (0.35) at the upper end of that range."]}, "run_times": {"this_property": ["Our DFT code, r²SCAN single point with density of states (10 atoms, 256 k-points, 1,575-point k-mesh for the density of states): 30 s on 16 vCPUs (Intel Xeon)."]}}